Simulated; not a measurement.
{"formula": "CaPb2O2Cl2", "space_group": "C2/m", "property": "refractive index and optical absorption", "method": {"name": "r²SCAN+rVV10 by independent particles, moved to HSE06's gap, without excitons, local fields, phonons or spin–orbit coupling", "program": "dft", "known_error": "In our tests on 54 crystals with direct gaps over 1.2 eV, it missed the refractive index measured below the gap by 3% on average, while Abbe numbers were about a quarter too high, and absorption near the edge was often only half the measured."}, "notes": ["Local fields would lower the index and the absorption most for light polarised perpendicular to its layers. In our tests on four layered semiconductors, that index less the one within the layers was 0.2 to 0.6 too high, so a large birefringence may be half the real one, and a small one many times too small or of the wrong sign. If p, d or f levels of Pb form a band edge, spin–orbit coupling mixes them, which can brighten a weak or forbidden transition, though not one that parity forbids, and can shrink the spread between polarisations.", "The onsets share the error of HSE06's gap. In our tests on 150 semiconductors to which it gave 1 to 4 eV, HSE06 missed the measured gap by 0.3 eV on average, and was up to about 1 eV too narrow in ionic ones.", "In our tests on five halides of Tl or Pb, HSE06's gap with the coupling was 0.4 to 1.0 eV narrower than the measured one.", "Coordinates of k are in the reciprocal axes of the conventional cell.", "The remaining notes are on the crystal's structure and ground state.", "The gap in r²SCAN+rVV10 is typically 20 to 30% too narrow, by our tests.", "With spin–orbit coupling a gap in r²SCAN+rVV10 is usually too narrow, so it needn't be nearer the real one than the gap without."], "caution": "Some of these results are doubtful; see the notes after them.", "values": {"refractive_index_at_long_wavelengths": 2.03, "electronic_permittivity": 4.14, "refractive_index_at_589_nm": 2.1, "refractive_index_at_589_nm_by_polarisation": {"at 12° from a": 2.07, "at 48° from c": 2.09, "along b": 2.14}, "birefringence_at_long_wavelengths": 0.069, "birefringence_at_589_nm": 0.074, "abbe_number": 21, "onset_of_direct_absorption_at_1_per_μm_eV": 3.56, "onset_above_band_gap_eV": 0.11, "onset_of_direct_absorption_at_10_per_μm_eV": 4.77, "direct_absorption_at_589_nm_per_μm": 0, "efficiency_of_an_ideal_solar_cell_0.5_μm_thick_by_direct_absorption_percent": 1.0}, "structure": {"cell": {"a": 12.802, "b": 3.812, "c": 7.832, "beta": 125.4}, "sites": [["Ca", "2a", 0, 0, 0], ["Pb", "4i", 0.1802, 0, 0.7628], ["O", "4i", 0.1976, 0, 0.0699], ["Cl", "4i", 0.4279, 0, 0.7006]], "relaxed_in": "r²SCAN+rVV10", "starting_structure": "a calculated one, made by putting other elements into a structure from the Materials Project or the Crystallography Open Database and relaxing it with the learned potential PET-OMat"}, "ground_state": {"method": "r²SCAN+rVV10", "program": "dft", "energy_above_hull_meV_per_atom": 0, "magnetic_order": "none"}, "notes_on_the_results": {"notes": ["Every transition is moved up by 0.60 eV, which makes the least direct gap 3.53 eV, as in HSE06. The band gap in HSE06 is 3.45 eV, and without phonons nothing is absorbed between the two.", "The transition across r²SCAN+rVV10's least direct gap, at a point near k = (1.03, 0, −0.33), is weak: its Kane energy 2|p|²/m is 0.86 eV, as a mean over polarisations. The first transition at that point whose mean Kane energy is 1 eV or more lies 1.48 eV higher.", "Some polarisation reaches 1 per μm at 3.53 eV, and at 4.56 eV all of them do, a spread of 1.03 eV. The first polarisation lies at 59° from c and the last along b, 90° apart.", "Up to 11 eV, the mean ε₂, smoothed by 0.1 eV, has peaks of 6.3 at 6.5 eV and 5.7 at 7.8 eV.", "Spin–orbit coupling, which is left out, narrows the least direct gap by 0.13 eV, and may move the onsets by as much."]}, "run_times": {"this_property": ["HSE06 single point with band energies (7 atoms, 72 k-points, bands at 5 k-points): 7 s on 16 vCPUs (AMD EPYC).", "r²SCAN+rVV10 single point with independent-particle optics (7 atoms, 120 k-points, 60-point k-mesh for the optics, 67 bands, k·p interpolation between the k-points): 43 s on 4 vCPUs (Intel Xeon).", "r²SCAN+rVV10 single point with independent-particle optics (7 atoms, 120 k-points, 1 k-point for the optics, 19 empty bands): 29 s on 4 vCPUs (Intel Xeon).", "Together these used 6.7 vCPU-minutes."]}}